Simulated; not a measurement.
{"formula": "C7H6ClNO5", "space_group": "P2_1", "property": "effective masses", "method": {"name": "r²SCAN+rVV10 without spin–orbit coupling or phonons, as the bare bands' conductivity masses, averaged over each edge's carriers at 300 K", "program": "The DFT code and BoltzTraP2 26.3.1"}, "notes": ["A carrier's mass is the harmonic mean over directions.", "The distance to the next band is the least at one k-point, among the states within 0.1 eV of the edge.", "A density-of-states mass gives the effective density of states at 300 K, and can lie under the conductivity mass where a band isn't parabolic.", "Values are capped at 50 mₑ. A heavier mass is only rough, and the interpolation's noise can make it far too light.", "Coordinates of k are in the reciprocal axes of the conventional cell.", "The remaining notes are on the crystal's structure and ground state.", "In a crystal of molecules, the gap in r²SCAN+rVV10 was typically 35 to 45% narrower than by G₀W₀ in our tests."], "caution": "Some of these results are doubtful; see the notes after them.", "values": {"electron_mass_mₑ": 5.1, "electron_masses_by_direction_mₑ": {"along c": 4.0, "along b": 4.4, "normal to the bc plane": 9.5}, "electron_density_of_states_mass_mₑ": 6.1, "effective_density_of_conduction_states_at_300_K_per_cm3": 3.8e+20, "conduction_bottom_at": "zone-boundary point k = (0, 0, 0.5)", "distance_to_the_next_conduction_band_eV": 0.0, "hole_mass_mₑ": 35, "hole_masses_by_direction_mₑ": {"at 9° from [10−1]": 26, "along b": 31, "at 21° from the normal to the bc plane": "over 50"}, "hole_density_of_states_mass_mₑ": 23, "effective_density_of_valence_states_at_300_K_per_cm3": 2.9e+21, "valence_top_at": "near k = (0.38, 0, 0.36)", "distance_to_the_next_valence_band_eV": 0.0}, "structure": {"cell": {"a": 5.056, "b": 9.455, "c": 8.228, "beta": 95.99}, "sites": [["C", "2a", -0.0004, 0, 0.2443], ["C", "2a", 0.015, 0.2596, 0.7488], ["C", "2a", 0.0875, 0.6207, 0.196], ["C", "2a", 0.1156, 0.1355, 0.1882], ["C", "2a", 0.1942, 0.5123, 0.648], ["C", "2a", 0.2079, 0.2599, 0.6398], ["C", "2a", 0.2961, 0.3893, 0.5886], ["H", "2a", 0.0202, 0.4188, 0.2185], ["H", "2a", 0.2574, 0.6162, 0.6129], ["H", "2a", 0.2846, 0.1616, 0.5971], ["H", "2a", 0.385, 0.221, 0.0674], ["H", "2a", 0.3682, 0.8614, 0.0484], ["H", "2a", 0.4308, 0.4481, 0.0505], ["O", "2a", 0.0437, 0.0138, 0.7495], ["O", "2a", 0.0255, 0.2483, 0.2316], ["O", "2a", 0.2717, 0.6113, 0.1122], ["O", "2a", 0.3101, 0.1215, 0.0985], ["O", "2a", 0.4842, 0.3539, 0.0192], ["N", "2a", 0.0902, 0.8767, 0.194], ["Cl", "2a", 0.4719, 0.8966, 0.5504]], "relaxed_in": "r²SCAN+rVV10", "starting_structure": "a measured one from the Crystallography Open Database"}, "ground_state": {"method": "r²SCAN+rVV10", "program": "dft", "energy_above_hull_meV_per_atom": 194, "magnetic_order": "none"}, "notes_on_the_results": {"notes": ["The valence band comes within 0.02 eV of its top at the zone-boundary point k = (0, 0, 0.5) too.", "Holes, whose edge lies at a point near k = (0.38, 0, 0.36): 25.7 mₑ at 9° from [10−1], 31.0 along b and 69 at 21° from the normal to the bc plane, with a harmonic mean of 35.0. Their band comes within 0.02 eV of that edge at the zone-boundary point k = (0, 0, 0.5), where the gap counts as direct. Their density-of-states mass, with all bands and valleys, is 23.5 mₑ. At the edge's own wavevector, the next band lies 0.03 eV lower. Among the states within 0.1 eV of the edge, that vertical distance falls to zero.", "HSE06 puts a band edge in another valley, so the masses may differ from these.", "The remaining notes are on the crystal's structure and ground state.", "Its volume ends 6% smaller than in the measured structure from which it began. The calculation leaves out thermal and zero-point expansion."], "on_the_method": {"known_error": "We have no test on crystals of molecules or on bands as narrow as its electrons' and holes', whose masses depend strongly on the functional, and whose real carriers often hop as small polarons."}}, "run_times": {"this_property": ["r²SCAN+rVV10 single point with band energies, 6 runs (40 atoms, 24 k-points): from 11 s (bands at 48 k-points) to 87 s (bands at 320 k-points) on 16 vCPUs, summing to 4.9 min.", "BoltzTraP2, band interpolation and Boltzmann transport (40 atoms, 13 bands, 459 irreducible k-points): 7 s on 4 vCPUs (AMD EPYC).", "Together these used 79 vCPU-minutes."]}}